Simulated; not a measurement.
{"formula": "RaLaCuO2(BO3)", "space_group": "P4bm", "property": "magnetic ordering temperature, exchange couplings and magnons", "method": {"name": "r²SCAN+U (U = 3 eV on Cu) fit to collinear orders' energies, with a classical Monte Carlo", "program": "The DFT code and UppASD 6.0.2", "known_error": "Our tests had too few crystals with such spins to give its error."}, "notes": ["These values belong to the calculated collinear order, which may well not be the real one, and another order would have others.", "The couplings are from the energies of collinear orders, with the relaxed crystal held. 13 runs were made, in cells of up to 36 atoms. The k-meshes have 16 to 36 points.", "Without a U, this fit gave KCuF₃ five times its measured temperature, so with spins on Cu its temperatures may be far too high.", "The Curie–Weiss temperature is much rougher than an ordering temperature, and can have the wrong sign where couplings compete.", "A coupling's neighbours are the number of such pairs that an atom of its first site has, on average.", "With the same couplings, quantum spins S would have mean-field and Curie–Weiss temperatures (S + 1)/S times as large as these classical ones.", "With a U the couplings and magnons may still be too strong. Classical spins order too low, which can hide that in the temperature.", "The values leave out spin–orbit coupling.", "The remaining notes are on the crystal's structure and ground state.", "Nearly all the compounds of Ra from which the hull is built are copies of like elements' compounds, so a missing competing phase is likelier than usual.", "In our tests on ten oxides and oxychlorides of divalent Cu, the gap in r²SCAN with a U missed measured ones by 0.4 eV on average, and was from 1.0 too narrow to 0.4 too wide.", "r²SCAN+U can choose the wrong magnetic order, or give one to a crystal that really has none."], "caution": "Some of these results are doubtful; see the notes after them.", "values": {"neel_temperature_K": 160, "mean_field_temperature_K": 572, "curie_weiss_temperature_K": -787, "model_keeps_the_order": true, "magnon_bandwidth_meV": 502, "fastest_magnon_speed_km_per_s": 130, "mean_spins_with_what_they_induce_μB": {"Cu": 0.7}, "chief_couplings": [{"pair": "Cu–Cu", "distance_Å": 3.97, "neighbours": 4, "spins": "opposed", "J_meV": -43.9}, {"pair": "Cu–Cu", "distance_Å": 7.95, "neighbours": 2, "spins": "parallel", "J_meV": -13.9}]}, "structure": {"cell": {"a": 5.62, "c": 7.635}, "sites": [["Ra", "2a", 0, 0, 0], ["La", "2a", 0, 0, 0.4983], ["Cu", "2b", 0.5, 0, 0.2737], ["B", "2b", 0.5, 0, 0.7644], ["O", "2b", 0.5, 0, 0.946], ["O", "4c", 0.1524, 0.6524, 0.6774], ["O", "4c", 0.2526, 0.7526, 0.2926]], "relaxed_in": "r²SCAN+U (U = 3 eV on Cu)", "starting_structure": "a guess, made by putting other elements into another crystal's structure, with its cell estimated from like compounds, by learned potentials and a fit to DFT's volumes"}, "ground_state": {"method": "r²SCAN+U", "program": "dft", "energy_above_hull_meV_per_atom": 0, "magnetic_order": "antiferromagnetic"}, "notes_on_the_results": {"notes": ["They are fitted to E = −Σ J e·e over pairs of unit vectors, so a positive J favours parallel spins. There are 4 couplings, out to 7.9 Å, which take in those of longer bonds. Of the couplings, 2 are too small to tell from none, and taken as none. The fit has no separate term for one bond within that reach, at 7.95 Å, so its coupling is either missing or taken in by others. The fit misses the energies by 5.5 meV per spin, where those energies span 180 meV per spin. So large a misfit could hide weak couplings that matter, so the results are rough.", "All of one atom's couplings add up to: Cu +148 meV. In such a sum each counts as positive where it favours this order. In the model, parallel spins lie 176 meV per spin above this order, with the structure held.", "In the model this order is stable against every small turn, so no spiral, canting or other order lies lower.", "In one direction its order has next to no stiffness, since its layers or chains are hardly coupled or since couplings cancel, and a lone layer or chain of such spins never quite orders. So the Monte Carlo's figure is only an estimate: the temperature at which the order spreads across the finite sample that was simulated, or across one of its layers. Whether and where the real crystal orders would depend on its anisotropy and on quantum fluctuations, which are left out.", "The magnons are from linear spin-wave theory without anisotropy. The long waves' speed in the slowest direction couldn't be settled."]}, "run_times": {"this_property": ["r²SCAN+U single point, 10 runs (spin-polarised): from 51 s (18 atoms, 36 k-points) to 5.8 min (36 atoms, 16 k-points) on 4 vCPUs (Intel Xeon), summing to 33 min.", "r²SCAN+U single point, 3 runs (36 atoms, spin-polarised): from 40 s (3×3×3 k-mesh) to 72 s (16 k-points) on 16 vCPUs (Intel Xeon), summing to 2.6 min.", "UppASD, classical Heisenberg Monte Carlo temperature scan with the model's ground state and spin waves (2 spins and 6 couplings per cell, supercells of some thousands of spins): 86 s on 16 vCPUs (AMD EPYC).", "Together these used 3.3 vCPU-hours."]}}